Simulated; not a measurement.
{"formula": "AgZnPO4", "space_group": "P2_1", "property": "point defect", "of": {"defect": "Yb on Ag's site", "site": ["Ag", "2a", 0.0392, 0, -0.0018]}, "method": {"name": "r²SCAN supercell at one k-point, searched from several starting structures in PBEsol, corrected for its size, and set against HSE06's band edges", "program": "VASP 6.6.1, with our DFT code for the band edges and the permittivity, and pydefect 0.10.1 for the correction", "known_error": "Levels of a 4f shell weren't checked against measurement, but in r²SCAN Eu's lay 1.1 and 2.9 eV nearer the valence band, in two crystals, than an empirical model of spectra puts them; formation energies were 0.5 eV off for Schottky and Frenkel pairs, nearly all in halides, and a like calculation of neutral oxygen vacancies was 0.8 eV off."}, "notes": ["Only the nearest neighbours are listed, so longer bonds may be left out.", "The remaining notes are on the crystal's structure and ground state.", "r²SCAN puts Cu's and Ag's filled d levels too high, so such a compound's gap is typically 0.8 to 1.5 eV too narrow, and can close."], "caution": "Some of these results are doubtful; see the notes after them.", "structure": {"cell": {"a": 5.009, "b": 8.322, "c": 8.889, "beta": 90.42}, "sites": [["Ag", "2a", 0.0392, 0, -0.0018], ["Ag", "2a", 0.459, 0.0055, 0.5073], ["Zn", "2a", 0.0555, 0.6927, 0.6689], ["Zn", "2a", 0.4785, 0.6879, 0.171], ["P", "2a", 0.0211, 0.3098, 0.6652], ["P", "2a", 0.4368, 0.2979, 0.1655], ["O", "2a", 0.1574, 0.7789, 0.474], ["O", "2a", 0.1641, 0.8195, 0.1967], ["O", "2a", 0.1734, 0.4703, 0.6519], ["O", "2a", 0.2301, 0.1745, 0.6821], ["O", "2a", 0.2565, 0.798, 0.8266], ["O", "2a", 0.3243, 0.2101, 0.3039], ["O", "2a", 0.3289, 0.4717, 0.163], ["O", "2a", 0.3403, 0.2139, 0.0199]], "relaxed_in": "r²SCAN", "starting_structure": "a calculated one from the Alexandria database"}, "values": {"stable_charges": null, "transition_levels": null, "formation_energy_with_fermi_level_at_valence_band_top_eV": null, "formation_energy_with_fermi_level_in_mid_gap_eV": null}, "ground_state": {"method": "r²SCAN", "program": "our DFT code", "energy_above_hull_meV_per_atom": 9, "magnetic_order": "none"}, "notes_on_the_results": {"notes": ["Charges from +2 to −1 were calculated, in a supercell of 56 atoms whose images lie 9.7 Å apart. There, at one mean-value k-point, away from Γ, VASP relaxed 13 defect structures with PBEsol, and then, with r²SCAN, the best at each charge that the defect held. A relaxation stops, often at its first step in the second functional, once it is predicted to gain under 4 meV more in the first or 8 meV in the second, and that gain is counted. One that runs out of steps may have up to 50 meV left. The size correction (after Kumagai and Oba) uses a static permittivity of 8.0 to 8.6 by axis. Of two sites it is on the one that is lowest at a charge of +1, by 0.21 eV in PBEsol. Its other charges were started only there, and on another site its levels may differ.", "The band edges are HSE06's, by our DFT code, 3.9 eV apart. Aligned by the mean electrostatic potential, HSE06's valence-band top lies 0.95 eV below r²SCAN's, and its conduction-band bottom 0.48 eV above r²SCAN's, whose gap is 2.46 eV with the supercell's settings. Unless it is said below, a deep level stays put while those edges move, so its depth changes by that edge's shift.", "The defect's levels aren't settled, since at a charge of 0 a run didn't finish or didn't settle.", "The study goes on without counting those runs of the defect, so none of the numbers below is settled. That leaves no calculated state at a charge of 0, though one there may be stable. It may lie far lower, so any formation energy below may be far too high, and any charge beyond those that were calculated is a guess. As the Fermi level rises through the gap, the defect's charge goes from +2 to +1, then 0. (+2/+1) lies 2.02 eV above the valence-band top and 1.87 eV below the conduction-band bottom. (+1/0) isn't settled: at a charge of 0, a state that holds its electron may be missing. It isn't known whether the defect can turn negative.", "At a charge of +1, it has 7 O at 2.34 to 2.66 Å, where Ag had 4 O at 2.34 to 2.52 Å, and lies 0.4 Å off the site. At a charge of +2, with one unpaired electron and 78% of the atoms' spin on one Yb, it has 7 O at 2.29 to 2.60 Å, where Ag had 4 O at 2.34 to 2.52 Å, and lies 0.4 Å off the site.", "Formation energy, not settled: 2.56 eV with the Fermi level in mid-gap (−1.33 eV at the valence-band top and 4.49 eV or less at the conduction-band bottom), with chemical potentials, counted from the elements at 0 K, of −8.60 eV for Yb and 0.00 eV for Ag, in equilibrium with elemental Ag, solid Ag₃PO₄ (structure by analogy), solid Zn₃(PO₄)₂ from the Materials Project, solid YbPO₄ from the Materials Project and solid Zn₂P₂O₇ from the Materials Project. By these energies the crystal can't form from O₂ at 1000 K and 1 bar (−1.10 eV for O), so the growth that needs the least of that gas is taken, whether or not it is the best. Where the energy is below zero, the defect would form until it had moved the Fermi level.", "At a charge of +1 the defect can capture a hole from the valence-band top, which frees 2.02 eV. Its luminescence isn't settled, since its levels aren't, so these numbers are only for information. The atoms then move, by 2.5 amu^½ Å in mass-weighted distance, and give 0.53 eV to phonons, so the emission peaks at 1.49 eV. Of that relaxation, 0.38 eV is the correction for the cell's size, mostly for the ions' polarisation beyond it. The motion and its forces are only those within the cell. By the forces that set off that motion, the phonons' mean energy is 60 meV, and so the Huang–Rhys factor is 8.9. That makes the band 0.42 eV wide at half its height in the cold, and 0.47 eV at 300 K. The two states' parabolas cross 1.0 eV up, which is the classical barrier to capture without light. Any error in HSE06's gap passes into these energies.", "At a charge of +2, +1 and 0 at least one starting structure didn't settle, or rearranged the whole cell, and is left out. Where Yb has a partly filled d or f shell, its levels are less sure, since r²SCAN misplaces such a shell. Spin–orbit coupling is left out, though it is strong in the f shell of Yb. Not every starting structure settled in the search for a distortion that traps an electron at a charge of +1, so a lower state at a charge of 0 may have been missed.", "These further numbers aren't settled. With a calculated band mass of 0.44 free-electron masses, a hydrogen-like model would bind the electron at a charge of 0 by roughly 0.086 eV.", "The remaining notes are on the crystal's structure and ground state.", "The crystal lies 9 meV per atom above another structure of this formula, a measured one (COD 2228075) in space group P2_1/c."]}, "run_times": {"this_property": ["Our DFT code, r²SCAN single point (28 atoms, 24 k-points): 37 s on 4 vCPUs (Intel Xeon).", "Our DFT code, HSE06 single point with band energies (28 atoms, 45 k-points, bands at 4 k-points): 10 min on 16 vCPUs (Intel Xeon).", "Our DFT code, r²SCAN single point with band energies (28 atoms, 54 k-points, bands at 4 k-points): 16 s on 16 vCPUs (Intel Xeon).", "Our DFT code, r²SCAN DFPT Γ-point phonons, permittivity and Born charges with their ground state (28 atoms, 54 k-points, further k-points of its own for the field's response): 5.4 min on 16 vCPUs (Intel Xeon).", "pydefect, finite-size charge corrections, 13 runs: 1 to 3 s each on 4 vCPUs, summing to 26 s.", "Its runs, timed or not, include those on the perfect crystal, and any on an element, but not those behind its hull of competing phases."]}}